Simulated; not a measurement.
{"title": "The residual resistivity of Mo (bcc) with S on sites of Mo, 6.0 for each 100 of all its sites", "composition, at.%": {"Mo": 94.0, "S": 6.0}, "the perfect crystal": "Mo (bcc), Im-3m (229)", "series": ["The residual resistivity of Mo (bcc) with S on sites of Mo", "The residual resistivity of Mo (bcc) with defects, about 6 for each 100 of all the crystal's sites", "The residual resistivity of metals with S on sites of the host, about 6 for each 100 of all the crystal's sites"], "method": "The Kubo–Greenwood formula, summed by our own script on the levels and velocities of plane-wave PAW DFT in VASP 6.6.1, in r²SCAN, PBEsol and LDA, all on structures that PBEsol relaxed at 400 eV on 2×2×2 k-points. Each method has one self-consistent run on each cell, on 8 other inequivalent k-points, at 400 eV, with a Gaussian smearing of 0.1 eV and the PBE PAW datasets S and Mo. The runs have no spin, and no moments were tried. A periodic cell conducts perfectly by itself, so each one's conductivity, as a mean over directions, was summed with an added scattering rate η of 0.1 to 0.5 eV (a Lorentzian's half width), and fitted to 1/(ρ + aη) + cη. The result is the cells' mean ρ, and the extrapolation is our own. The atoms are at rest, so it leaves out phonons, as well as grain boundaries, surfaces, spin–orbit coupling and localisation beyond the cell.", "structures found by": "Three supercells of different shapes each had 200 Mo sites. In each, 12 random Mo atoms were replaced by S. Each cell was shaken and relaxed on the learned potential PET-MAD, and PBEsol then relaxed its atoms and its cell. The disorder is frozen in, and wasn't annealed. We didn't calculate whether the crystal would hold so much, or would hold it in this form, so a real film may instead have other defects, clusters or a second phase.", "our tests": "We compared about 680 of our results with about 3 defects for each 100 sites, in PBEsol, with the dilute limit by another method and program, which they needn't match exactly. In hosts with ample carriers, about 530 defects with no spin gave a median of 0.99 times that limit, with four fifths between 0.78 and 1.22 times, and all between 0.3 and 2.5. Another 70 weak scatterers, whose limit is under 5 µΩ·cm, gave 0.8 to 2.3 times, and 34 that were run with spin 0.2 to 1.9. In semimetals and other hosts with few carriers, 46 gave 0.1 to 3.3 times. That leaves out the cases that we call unresolved and ten whose guests lay in another place, and no larger amount was compared. The functionals share these errors, so their spread is no bound on them.", "lab check": "This method narrowly passed its lab check on crystals. r²SCAN (or PBEsol, for three with moments) was off by a factor of 1.32 on average, where our limit for passing is 1.35, against the measured residual resistivities of 21 crystals with 2 to 26% of vacancies or solutes. It gave 0.6 to 1.3 times the measured value, but 3.5 times for one nitride whose perfect crystal is unstable. It put in the right order all ten pairs that differ only in amount, and whose measured values differ by over 20%. None had interstitials or exchanged atoms, and none was of NiAl, TiN, Ru, Mo, Rh or Ir.", "results": {"r²SCAN": {"the residual resistivity, in µΩ·cm": 51.5, "the same from each cell alone, µΩ·cm": [55.4, 48.8, 50.4], "the same from η of 0.2 to 0.6 eV, µΩ·cm": 52.4, "the same for the perfect crystal, which should give zero, µΩ·cm": 0.1, "states at the Fermi level, per eV and atom": 0.6, "the perfect crystal's states there": 0.52}, "PBEsol": {"the residual resistivity, in µΩ·cm": 49.8, "the same from each cell alone, µΩ·cm": [54.0, 47.0, 48.4], "the same from η of 0.2 to 0.6 eV, µΩ·cm": 50.7, "the same for the perfect crystal, which should give zero, µΩ·cm": 0.1, "states at the Fermi level, per eV and atom": 0.65, "the perfect crystal's states there": 0.57}, "LDA": {"the residual resistivity, in µΩ·cm": 49.1, "the same from each cell alone, µΩ·cm": [53.2, 46.4, 47.7], "the same from η of 0.2 to 0.6 eV, µΩ·cm": 50.0, "the same for the perfect crystal, which should give zero, µΩ·cm": 0.1, "states at the Fermi level, per eV and atom": 0.65, "the perfect crystal's states there": 0.57}}, "the methods' range, as % of their mean": 5, "the resistivity over the number of defects for each 100 of all the sites, µΩ·cm": {"r²SCAN": 8.6, "PBEsol": 8.3, "LDA": 8.2}, "each element's rough share of the states at the Fermi level within the atoms' spheres, in r²SCAN, %": {"Mo": 98, "S": 2}, "the relaxed cells, in PBEsol": {"density, g/cm³": 10.2, "the perfect crystal's density, g/cm³": 10.5, "swelling over the perfect crystal with as many sites, % by volume (unsure by 0.5 points or more)": -1.2, "the largest principal strain of any cell against the perfect crystal, at equal volumes, % (unsure by up to 2 points)": 0.4, "rms move of the atoms from their sites, Å": 0.09, "shortest and typical distance from an atom of the first element to the nearest of the second, Å": {"S–S": [3.1, 3.39], "S–Mo": [2.37, 2.46], "Mo–Mo": [2.6, 2.67]}}, "the first cell": {"vectors, Å": [[-3.147, -6.212, -12.437], [3.118, -12.424, 6.225], [-13.995, -1.565, 4.628]], "atoms, Å": [["S", -4.88, -16.95, -4.8], ["S", -7.82, -17.02, 1.7], ["S", -1.8, -14.18, -1.8], ["S", 0.14, -12.38, 0.12], ["S", -9.5, -9.27, -0.21], ["S", -9.13, -6.21, 0.14], ["S", -9.43, -12.43, 6.16], ["S", -1.34, -4.61, -1.49], ["S", 0.21, -9.24, 3.17], ["S", -4.47, -7.77, 4.72], ["S", -1.8, -4.88, 1.64], ["S", -11.04, -4.58, 4.54], ["Mo", -9.36, -18.65, -3.13], ["Mo", -7.84, -17.1, -4.67], ["Mo", -6.26, -15.52, -6.27], ["Mo", -6.22, -18.64, -3.14], ["Mo", -3.2, -15.61, -6.11], ["Mo", -1.62, -14.02, -7.8], ["Mo", -1.55, -17.13, -4.67], ["Mo", -14.05, -14.0, -4.7], ["Mo", -12.48, -12.45, -6.23], ["Mo", -14.04, -17.11, -1.61], ["Mo", -12.48, -15.54, -3.13], ["Mo", -10.93, -13.97, -4.69], ["Mo", -9.34, -12.44, -6.24], ["Mo", -7.82, -10.84, -7.78], ["Mo", -6.21, -9.39, -9.38], ["Mo", -4.68, -7.77, -10.91], ["Mo", -12.49, -18.65, -0.03], ["Mo", -10.91, -17.09, -1.56], ["Mo", -9.37, -15.55, -3.12], ["Mo", -7.83, -13.99, -4.65], ["Mo", -6.27, -12.47, -6.27], ["Mo", -4.68, -10.87, -7.73], ["Mo", -3.12, -9.33, -9.35], ["Mo", -7.79, -17.1, -1.6], ["Mo", -6.22, -15.55, -3.16], ["Mo", -4.71, -13.93, -4.68], ["Mo", -3.14, -12.44, -6.25], ["Mo", -1.59, -10.9, -7.78], ["Mo", -4.68, -17.11, -1.54], ["Mo", -3.16, -15.57, -3.15], ["Mo", -1.59, -13.99, -4.74], ["Mo", -0.06, -15.51, -3.08], ["Mo", -15.56, -9.35, -6.27], ["Mo", -13.99, -7.74, -7.78], ["Mo", -13.99, -10.89, -4.67], ["Mo", -12.47, -9.34, -6.25], ["Mo", -10.9, -7.76, -7.8], ["Mo", -14.01, -13.99, -1.58], ["Mo", -12.47, -12.43, -3.11], ["Mo", -10.91, -10.88, -4.69], ["Mo", -9.36, -9.32, -6.23], ["Mo", -7.81, -7.77, -7.78], ["Mo", -6.24, -6.25, -9.33], ["Mo", -12.48, -15.54, -0.01], ["Mo", -10.91, -13.99, -1.57], ["Mo", -9.37, -12.43, -3.11], ["Mo", -7.8, -10.88, -4.67], ["Mo", -6.25, -9.33, -6.23], ["Mo", -4.7, -7.76, -7.8], ["Mo", -3.12, -6.22, -9.34], ["Mo", -10.97, -17.08, 1.54], ["Mo", -9.35, -15.54, -0.01], ["Mo", -7.79, -13.99, -1.57], ["Mo", -6.26, -12.42, -3.13], ["Mo", -4.69, -10.87, -4.67], ["Mo", -3.13, -9.32, -6.2], ["Mo", -1.59, -7.77, -7.78], ["Mo", -6.26, -15.54, 0.0], ["Mo", -4.75, -13.99, -1.56], ["Mo", -3.13, -12.46, -3.1], ["Mo", -1.59, -10.88, -4.67], ["Mo", -3.1, -15.49, -0.05], ["Mo", -0.06, -12.44, -3.11], ["Mo", -0.04, -15.54, -0.02], ["Mo", -14.01, -7.76, -4.69], ["Mo", -12.46, -6.2, -6.23], ["Mo", -14.02, -10.88, -1.59], ["Mo", -12.47, -9.3, -3.11], ["Mo", -10.93, -7.81, -4.72], ["Mo", -9.37, -6.21, -6.21], ["Mo", -12.48, -12.44, 0.01], ["Mo", -10.9, -10.87, -1.55], ["Mo", -9.36, -9.31, -3.16], ["Mo", -7.8, -7.75, -4.67], ["Mo", -6.24, -6.23, -6.22], ["Mo", -4.69, -4.7, -7.79], ["Mo", -12.42, -15.49, 3.13], ["Mo", -10.91, -13.98, 1.56], ["Mo", -9.37, -12.46, 0.01], ["Mo", -7.83, -10.84, -1.53], ["Mo", -6.25, -9.31, -3.11], ["Mo", -4.69, -7.76, -4.66], ["Mo", -3.13, -6.21, -6.22], ["Mo", -9.31, -15.57, 3.1], ["Mo", -7.78, -13.96, 1.53], ["Mo", -6.25, -12.42, -0.02], ["Mo", -4.7, -10.89, -1.57], ["Mo", -3.13, -9.34, -3.1], ["Mo", -1.58, -7.75, -4.66], ["Mo", -6.25, -15.54, 3.09], ["Mo", -4.67, -13.98, 1.54], ["Mo", -3.14, -12.42, -0.02], ["Mo", -1.56, -10.84, -1.54], ["Mo", -0.01, -9.3, -3.08], ["Mo", -1.52, -13.96, 1.57], ["Mo", 1.55, -13.92, 1.55], ["Mo", -15.58, -6.22, -3.13], ["Mo", -14.02, -7.76, -1.58], ["Mo", -12.45, -6.18, -3.15], ["Mo", -12.51, -9.33, 0.01], ["Mo", -10.92, -7.77, -1.61], ["Mo", -9.4, -6.17, -3.18], ["Mo", -7.75, -4.65, -4.7], ["Mo", -12.46, -12.43, 3.13], ["Mo", -10.89, -10.86, 1.53], ["Mo", -7.87, -7.75, -1.51], ["Mo", -6.26, -6.21, -3.11], ["Mo", -4.69, -4.65, -4.68], ["Mo", -10.79, -13.94, 4.68], ["Mo", -9.34, -12.42, 3.06], ["Mo", -7.76, -10.87, 1.56], ["Mo", -6.24, -9.32, 0.0], ["Mo", -4.7, -7.78, -1.56], ["Mo", -3.13, -6.21, -3.1], ["Mo", -1.6, -4.62, -4.7], ["Mo", -9.31, -15.58, 6.22], ["Mo", -7.79, -13.97, 4.65], ["Mo", -6.24, -12.44, 3.09], ["Mo", -4.66, -10.89, 1.54], ["Mo", -3.13, -9.33, 0.01], ["Mo", -1.6, -7.77, -1.54], ["Mo", -4.64, -13.98, 4.66], ["Mo", -3.11, -12.43, 3.1], ["Mo", -1.55, -10.89, 1.53], ["Mo", -0.04, -9.26, -0.04], ["Mo", -1.54, -13.99, 4.68], ["Mo", -0.03, -12.46, 3.14], ["Mo", 1.41, -10.84, 1.57], ["Mo", -14.0, -4.64, -1.58], ["Mo", -14.03, -7.73, 1.57], ["Mo", -12.5, -6.23, -0.02], ["Mo", -10.88, -4.7, -1.51], ["Mo", -12.44, -9.29, 3.09], ["Mo", -10.82, -7.78, 1.49], ["Mo", -7.8, -4.69, -1.55], ["Mo", -6.23, -3.1, -3.14], ["Mo", -10.89, -10.9, 4.67], ["Mo", -9.33, -9.34, 3.09], ["Mo", -7.77, -7.74, 1.57], ["Mo", -6.2, -6.22, -0.03], ["Mo", -4.68, -4.66, -1.58], ["Mo", -3.09, -3.1, -3.11], ["Mo", -10.86, -13.95, 7.69], ["Mo", -7.78, -10.89, 4.67], ["Mo", -6.23, -9.34, 3.12], ["Mo", -4.68, -7.78, 1.52], ["Mo", -3.11, -6.24, 0.03], ["Mo", -7.77, -14.0, 7.76], ["Mo", -6.18, -12.45, 6.2], ["Mo", -4.67, -10.92, 4.64], ["Mo", -3.18, -9.31, 3.12], ["Mo", -1.53, -7.85, 1.58], ["Mo", -0.03, -6.17, -0.01], ["Mo", -3.06, -12.38, 6.22], ["Mo", -1.52, -10.86, 4.57], ["Mo", 0.0, -12.43, 6.21], ["Mo", 1.55, -10.83, 4.62], ["Mo", -14.01, -4.69, 1.55], ["Mo", -12.32, -6.2, 3.1], ["Mo", -10.81, -4.71, 1.42], ["Mo", -9.33, -3.06, -0.04], ["Mo", -12.46, -9.35, 6.23], ["Mo", -10.86, -7.82, 4.64], ["Mo", -9.36, -6.19, 3.16], ["Mo", -7.77, -4.69, 1.55], ["Mo", -6.22, -3.09, -0.03], ["Mo", -10.75, -10.93, 7.7], ["Mo", -9.31, -9.3, 6.18], ["Mo", -7.77, -7.77, 4.64], ["Mo", -6.21, -6.24, 3.09], ["Mo", -4.7, -4.66, 1.54], ["Mo", -3.03, -3.19, -0.03], ["Mo", -1.55, -1.49, -1.57], ["Mo", -9.3, -12.47, 9.33], ["Mo", -7.75, -10.87, 7.74], ["Mo", -6.2, -9.32, 6.19], ["Mo", -3.13, -6.28, 3.14], ["Mo", -0.05, -3.11, -0.03], ["Mo", -1.39, -7.83, 4.6], ["Mo", -0.05, -6.09, 3.03], ["Mo", -12.43, -3.16, 3.09], ["Mo", -12.37, -6.18, 6.13], ["Mo", -9.35, -3.12, 3.08], ["Mo", -7.75, -1.58, 1.55], ["Mo", -7.74, -4.67, 4.65], ["Mo", -6.22, -3.1, 3.1], ["Mo", -4.63, -1.6, 1.54], ["Mo", -13.96, -1.57, 4.61]]}, "run_times": ["relaxations with the learned potential PET-MAD, and not DFT, 4 runs (200 atoms): 41 to 113 s each on 4 vCPUs (AMD EPYC, Intel Xeon).", "PBEsol relaxation, in VASP, 8 runs (200 atoms): 475 to 7,472 s each on 32 vCPUs (AMD EPYC, Intel Xeon).", "r²SCAN single point with optical matrix elements, in VASP, 6 runs (200 atoms): 2,181 to 5,142 s each on 32 vCPUs (AMD EPYC, Intel Xeon).", "PBEsol single point with optical matrix elements, in VASP, 6 runs (200 atoms): 1,168 to 2,944 s each on 32 vCPUs (AMD EPYC, Intel Xeon).", "LDA single point with optical matrix elements, in VASP, 6 runs (200 atoms): 1,130 to 3,133 s each on 32 vCPUs (AMD EPYC, Intel Xeon)."]}